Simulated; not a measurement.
{"formula": "CaAc2H8", "space_group": "Immm", "property": "refractive index and optical absorption", "method": {"name": "r²SCAN by independent particles, moved to HSE06's gap, without excitons, local fields, phonons or spin–orbit coupling", "program": "dft", "known_error": "In our tests on 54 crystals with direct gaps over 1.2 eV, it missed the refractive index measured below the gap by 3% on average, while Abbe numbers were about a quarter too high, and absorption near the edge was often only half the measured."}, "notes": ["The onsets share the error of HSE06's gap. In our tests on 150 semiconductors to which it gave 1 to 4 eV, HSE06 missed the measured gap by 0.3 eV on average, and was up to about 1 eV too narrow in ionic ones.", "Coordinates of k are in the reciprocal axes of the conventional cell.", "The remaining notes are on the crystal's structure and ground state.", "The gap in r²SCAN is typically 20 to 30% too narrow, by our tests."], "caution": "Some of these results are doubtful; see the notes after them.", "values": {"refractive_index_at_long_wavelengths": 2.23, "electronic_permittivity": 4.98, "refractive_index_at_589_nm": 2.35, "refractive_index_at_589_nm_by_polarisation": {"along a": 2.39, "along b": 2.31, "along c": 2.34}, "birefringence_at_long_wavelengths": 0.056, "birefringence_at_589_nm": 0.079, "abbe_number": null, "onset_of_direct_absorption_at_1_per_μm_eV": 3.47, "onset_above_band_gap_eV": 1.08, "onset_of_direct_absorption_at_10_per_μm_eV": 3.76, "direct_absorption_at_589_nm_per_μm": 0, "efficiency_of_an_ideal_solar_cell_0.5_μm_thick_by_direct_absorption_percent": 0.9}, "structure": {"cell": {"a": 4.177, "b": 5.468, "c": 12.39}, "sites": [["Ca", "2a", 0, 0, 0], ["Ac", "4i", 0, 0, 0.3251], ["H", "4h", 0, 0.2424, 0.5], ["H", "4j", 0.5, 0, 0.1954], ["H", "8l", 0, 0.2571, 0.1444]], "relaxed_in": "r²SCAN", "starting_structure": "a calculated one from the Alexandria database"}, "ground_state": {"method": "r²SCAN", "program": "dft", "energy_above_hull_meV_per_atom": 6, "magnetic_order": "none"}, "notes_on_the_results": {"notes": ["Every transition is moved up by 0.51 eV, which makes the least direct gap 3.47 eV, as in HSE06. The band gap in HSE06 is 2.39 eV, and without phonons nothing is absorbed between the two.", "The transition across r²SCAN's least direct gap, at a point near k = (0.11, 0, 1), is allowed: its Kane energy 2|p|²/m is 1.50 eV, as a mean over polarisations (0.00 along a, 0.00 along b and 4.5 along c).", "Some polarisation reaches 1 per μm at 3.47 eV, and at 3.81 eV all of them do, a spread of 0.35 eV. By axis, it is first reached at 3.63 eV along a, 3.81 eV along b and 3.47 eV along c.", "Up to 10 eV, the mean ε₂, smoothed by 0.1 eV, has peaks of 6.8 at 4.6 eV and 7.4 at 6.2 eV.", "The mean index rises by 0.0972 from 656 to 486 nm, for an Abbe number of 13.9, which doesn't count, since with phonons the crystal would absorb some of that light across its indirect gap.", "Sunlight (AM1.5G) offers 7.6 mA/cm² above the band gap of 2.39 eV, of which a film 500 nm thick on a mirror, with no reflection at its front, absorbs 0.5 by direct transitions. With only the radiative loss of a perfect absorber with that gap, a film's efficiency would be 0.9%. With so indirect a gap a real film also absorbs with a phonon's help, as silicon does, and could be far more efficient."]}, "run_times": {"this_property": ["HSE06 single point with band energies (11 atoms, 72 k-points, bands at 4 k-points): 19 s on 16 vCPUs (Intel Xeon).", "r²SCAN single point with independent-particle optics, 2 runs (11 atoms, 135 k-points): 24 s (1 k-point for the optics, 47 empty bands) and 4.5 min (61 empty bands, k·p interpolation between the k-points) on 4 vCPUs (Intel Xeon).", "Together these used 25 vCPU-minutes."]}}